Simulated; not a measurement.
{"series": "Metals at charge 0 in amorphous TiSi₂O₆", "what_changes": "the metal", "about": "These values are gathered from the members' own records, and the series may have further members that aren't given here. A pair of members is compared in the methods that have both. The methods disagree on it if two put it in opposite orders, each by more than any stated margin, and it's otherwise too close to tell if one is within that margin. Signs are counted likewise. A percentage is null where the mean size is within the margin. Agreement between methods doesn't show that they're right.", "quantities": [{"quantity": "the barrier to moving 10 Å from the lowest site, in eV", "methods_and_checks": ["Plane-wave PAW DFT, at Γ, as means over one to four periodic amorphous cells. The cells were quenched by a learned potential, or built by bond switching with an assumed chemistry and annealed by one, and then relaxed by DFT. r²SCAN found the structures. The other methods are single points at its lowest sites and its one or two highest tops, and may themselves prefer others. DD-PBE0 is PBE0 with 1/ε∞ of exact exchange. The guest is one added atom, and a charge is the whole cell's. The barriers missed their check, as singly charged ions' barriers in SiO₂ and As₂Se₃ were about a quarter too low, and most other films and charges are unchecked. Cells scatter by about 20%, and barriers over 2.8 eV are usually too high, as lower chains are missed."], "members": [{"member": "Co", "note": "Some have doubts on their state or path.", "r²SCAN": 0.97, "r²SCAN+rVV10": 0.97, "PBEsol": 1.58, "HSE06": 0.49, "DD-PBE0": 0.14}, {"member": "Ni", "note": "Some have doubts on their state or path.", "r²SCAN": 1.49, "r²SCAN+rVV10": 1.48, "PBEsol": 1.5, "HSE06": 1.4}, {"member": "Mo", "note": "Some have doubts on their state or path.", "r²SCAN": 2.74, "r²SCAN+rVV10": 2.73, "PBEsol": 2.87, "HSE06": 2.65, "DD-PBE0": 2.66}, {"member": "Ru", "note": "Some have doubts on their state or path.", "r²SCAN": 1.62, "r²SCAN+rVV10": 1.59, "PBEsol": 1.82, "HSE06": 1.71, "DD-PBE0": 1.58}, {"member": "Rh", "r²SCAN+rVV10": 1.04, "HSE06": 1.22, "DD-PBE0": 1.27}, {"member": "W", "note": "Some have doubts on their state or path.", "r²SCAN": 4.08, "r²SCAN+rVV10": 4.01, "PBEsol": 4.08, "HSE06": 4.3, "DD-PBE0": 4.33}, {"member": "Ir", "r²SCAN+rVV10": 1.84, "PBEsol": 2.02, "HSE06": 1.98, "DD-PBE0": 2.02}, {"member": "Pt", "r²SCAN": 1.79, "PBEsol": 1.7, "HSE06": 1.83, "DD-PBE0": 1.91}]}]}